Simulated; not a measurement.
{"formula": "FrAuNpTe3", "space_group": "Cmcm", "property": "magnetic ground state among collinear orders", "method": {"name": "r²SCAN+rVV10", "program": "dft", "known_error": "On compounds of Ce, Yb and the actinides in our tests, it told rightly whether a magnet has a net moment or is an antiferromagnet in 29 of 41, and gave moments to 30 of 43 that have no magnetic order."}, "notes": ["The moments are spins alone, and a site's is that within a sphere whose radius is about 0.4 of its atom's shortest bond.", "The values with spin–orbit coupling rest on a further run, with no atom moved and the spins started along c. All the others leave it out. A small change in an actinide's spin doesn't show that the coupling matters little.", "Nearly all the compounds of Fr from which the hull is built are copies of like elements' compounds, so a missing competing phase is likelier than usual.", "A partly filled 5f shell has several states in r²SCAN, and a calculation can end in one that is up to 0.1 eV per atom above the lowest, with another gap and another ranking of the magnetic orders.", "The moments on neptunium are the spins alone, without the orbital moment, which opposes the spin and is usually as large or larger. The real moments on neptunium, and their order, may be quite different, or they may vanish.", "With moments on an open 5f shell, the gap in r²SCAN+rVV10 was typically one to two thirds of HSE06's in our tests, both without spin–orbit coupling, which may narrow them."], "caution": "Some of these results are doubtful; see the notes after them.", "structure": {"cell": {"a": 4.414, "b": 17.074, "c": 11.415}, "sites": [["Fr", "4c", 0, 0.251, 0.25], ["Au", "4c", 0, 0.5379, 0.25], ["Np", "4a", 0, 0, 0], ["Te", "4c", 0, 0.938, 0.25], ["Te", "8f", 0, 0.3776, 0.5462]], "relaxed_in": "r²SCAN+rVV10", "starting_structure": "a guess, made by putting other elements into another crystal's structure, with its cell estimated from like compounds, by learned potentials and a fit to DFT's volumes"}, "values": {"magnetic_order": "antiferromagnetic", "kind_of_order_is_decided_in_this_method": true, "net_moment_μB_per_formula_unit": 0.0, "site_moments_μB": {"Np": [3.36, -3.36]}, "with_spin_orbit": {"sizes_of_spin_moments_μB": {"Np": 3.18}}, "without_it_on_the_same_k_points": {"sizes_of_spin_moments_μB": {"Np": 3.36}}, "list_of_orders": [{"order": "the ground state's order (spins opposed in all of the Np–Np pairs at 4.42 Å, all at 5.70 Å and half at 8.82 Å)", "energy_meV_per_magnetic_atom": -62}, {"order": "spins opposed in all of the Np–Np pairs at 4.42 Å, half at 5.70 Å and half at 8.82 Å", "energy_meV_per_magnetic_atom": -61}, {"order": "spins opposed in all of the Np–Np pairs at 4.42 Å, none at 5.70 Å and half at 8.82 Å", "energy_meV_per_magnetic_atom": -61}, {"order": "spins opposed in none of the Np–Np pairs at 4.42 Å, half at 5.70 Å and all at 8.82 Å", "energy_meV_per_magnetic_atom": -60}, {"order": "parallel spins", "energy_meV_per_magnetic_atom": 0}]}, "ground_state": {"method": "r²SCAN+rVV10", "program": "dft", "energy_above_hull_meV_per_atom": 0}, "notes_on_the_results": {"notes": ["By their coarse meshes of k-points, the list's energies can be several meV off.", "Spins are opposed in all of the Np–Np pairs at 4.41 Å and in all at 5.71 Å. The spins form alternating (112) layers, 3.4 Å apart.", "This is the lowest state found from nine collinear starts. The list's distances and energies, per Np, are from rougher runs with fewer k-points, on the structure relaxed from parallel spins. With the two compared states relaxed and with the full k-points, this state lies 2.8 meV per Np below parallel spins. The list leaves out further states, from −59 up.", "The list's differences are far larger than the final runs', so its states probably have other fillings of the orbitals, and those differences aren't couplings of the spins.", "The ground state's band edges weren't searched for again with spin–orbit coupling, so its gap with that may be too wide."]}}